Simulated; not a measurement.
{"formula": "AgMg3S4", "space_group": "Pm-3m", "property": "plasma frequency and Fermi velocity", "method": {"name": "r²SCAN", "program": "The DFT code and BoltzTraP2 26.3.1", "known_error": "In our tests on 28 metals, its plasma frequencies missed the measured ones by 13% in the median and were mostly too high, most of all in the magnets Fe and FeSn, at 1.7 and 2.6 times the measured."}, "notes": ["BoltzTraP2 interpolated the bands from 70 irreducible k-points. The sums over the Fermi surface are at 300 K, without spin–orbit coupling. The plasma frequency is Drude's, unscreened. All electrons are taken to have one mean free path λ, which isn't calculated. Correlations that make electrons heavier are left out."], "values": {"plasma_frequency_eV": 3.5, "rms_fermi_velocity_1e5_m_per_s": 7.66, "resistivity_times_mean_free_path_1e-16_ohm_m2": 31.1}, "structure": {"cell": {"a": 5.219}, "sites": [["Ag", "1a", 0, 0, 0], ["Mg", "3c", 0, 0.5, 0.5], ["S", "1b", 0.5, 0.5, 0.5], ["S", "3d", 0.5, 0, 0]], "relaxed_in": "r²SCAN", "starting_structure": "a calculated one, made by putting other elements into a structure from the Materials Project or the Crystallography Open Database and relaxing it with the learned potential PET-OMat"}, "ground_state": {"method": "r²SCAN", "program": "dft", "energy_above_hull_meV_per_atom": 23, "magnetic_order": "none"}, "notes_on_the_results": {"notes": ["On their own k-mesh, these sums have 0.14 states per eV and atom at the Fermi level."]}, "run_times": {"this_property": ["r²SCAN single point with band energies, 2 runs (8 atoms, 500 k-points): 7 s (bands at 28 k-points) and 12 s (bands at 70 k-points) on 4 vCPUs (AMD EPYC).", "r²SCAN single point with band energies (8 atoms, 500 k-points, bands at 320 k-points): 5 s on 16 vCPUs (Intel Xeon).", "BoltzTraP2, band interpolation and Boltzmann transport, 2 runs (8 atoms, 2 bands): 5 s (28 irreducible k-points) and 5 s (70 irreducible k-points) on 4 vCPUs (AMD EPYC).", "Together these used 3.3 vCPU-minutes."]}}